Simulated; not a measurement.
{"formula": "Rb2PtI2Br4", "space_group": "I4/mmm", "property": "refractive index and optical absorption", "method": {"name": "r²SCAN+rVV10 by independent particles, moved to HSE06's gap, without excitons, local fields, phonons or spin–orbit coupling", "program": "dft", "known_error": "In our tests on 54 crystals with direct gaps over 1.2 eV, it missed the refractive index measured below the gap by 3% on average, while Abbe numbers were about a quarter too high, and absorption near the edge was often only half the measured."}, "notes": ["If p, d or f levels of Pt and I form a band edge, spin–orbit coupling mixes them, which can brighten a weak or forbidden transition, though not one that parity forbids.", "The onsets share the error of HSE06's gap. In our tests on nine compounds of Pd, Pt or Ir without moments, none an oxide, fluoride or chloride, HSE06 missed the measured gap by 0.3 eV on average, either way.", "Coordinates of k are in the reciprocal axes of the conventional cell.", "The remaining notes are on the crystal's structure and ground state.", "With spin–orbit coupling a gap in r²SCAN+rVV10 is usually too narrow, so it needn't be nearer the real one than the gap without."], "caution": "Some of these results are doubtful; see the notes after them.", "structure": {"cell": {"a": 7.596, "c": 10.505}, "sites": [["Rb", "4d", 0, 0.5, 0.25], ["Pt", "2a", 0, 0, 0], ["I", "4e", 0, 0, 0.2546], ["Br", "8h", 0.2317, 0.2317, 0]], "relaxed_in": "r²SCAN+rVV10", "starting_structure": "a calculated one from the Alexandria database"}, "values": {"refractive_index_at_long_wavelengths": 2.23, "electronic_permittivity": 4.98, "refractive_index_at_589_nm": 2.68, "refractive_index_at_589_nm_by_polarisation": {"across c": 2.5, "along c": 3.02}, "birefringence_at_long_wavelengths": 0.206, "birefringence_at_589_nm": 0.522, "abbe_number": null, "onset_of_direct_absorption_at_1_per_μm_eV": 2.13, "onset_above_band_gap_eV": 0.74, "onset_of_direct_absorption_at_10_per_μm_eV": 2.47, "direct_absorption_at_589_nm_per_μm": 0.54, "efficiency_of_an_ideal_solar_cell_0.5_μm_thick_by_direct_absorption_percent": 12.0}, "ground_state": {"method": "r²SCAN+rVV10", "program": "dft", "energy_above_hull_meV_per_atom": 9, "magnetic_order": "none"}, "notes_on_the_results": {"notes": ["Every transition is moved up by 0.68 eV, which makes the least direct gap 1.54 eV, as in HSE06. The band gap in HSE06 is 1.39 eV, and without phonons nothing is absorbed between the two.", "The transition across r²SCAN+rVV10's least direct gap, at the zone-boundary point k = (0.5, 0.5, 0), is forbidden or nearly so: its Kane energy 2|p|²/m is under 0.01 eV. The first transition at that point whose mean Kane energy is 1 eV or more lies 0.69 eV higher.", "Direct absorption that is under 1 per μm, but can still matter in a thick piece, begins at the least direct gap of 1.54 eV.", "The polarisations' onsets lie close together: their spread, from where one reaches 1 per μm to where all do, is 0.01 eV.", "Up to 9 eV, the mean ε₂, smoothed by 0.1 eV, has peaks of 6.1 at 2.9 eV and 3.7 at 5.2 eV.", "Light of 589 nm lies above the direct gap, so the index there is the real part of a complex one, which we haven't tested and which can change fast with the wavelength. The mean index rises by 0.4650 from 656 to 486 nm, for an Abbe number of 3.6, which doesn't count, since the crystal absorbs at or near those wavelengths.", "Sunlight (AM1.5G) offers 33.2 mA/cm² above the band gap of 1.39 eV, of which a film 500 nm thick on a mirror, with no reflection at its front, absorbs 12.2 by direct transitions. With only the radiative loss of a perfect absorber with that gap, a film's efficiency would be 12.0%.", "Spin–orbit coupling, which is left out, narrows the band gap by 0.18 eV, but hardly changes the least direct one.", "The remaining notes are on the crystal's structure and ground state.", "In our tests on compounds of Rh, Ir, Pd, Pt or Au with oxygen or a halogen, so narrow a gap in r²SCAN+rVV10 was typically 45 to 65% narrower than HSE06's, which may itself be too wide."]}, "run_times": {"this_property": ["HSE06 single point with band energies (9 atoms, 75 k-points, bands at 4 k-points): 31 s on 16 vCPUs (Intel Xeon).", "r²SCAN+rVV10 single point with independent-particle optics (9 atoms, 5×5×5 k-mesh, 107 bands, k·p interpolation between the k-points): 72 s on 4 vCPUs (Intel Xeon).", "r²SCAN+rVV10 single point with independent-particle optics (9 atoms, 5×5×5 k-mesh, 1 k-point for the optics, 21 empty bands): 28 s on 4 vCPUs (Intel Xeon).", "Together these used 15 vCPU-minutes."]}}